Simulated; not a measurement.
{"formula": "FeSbO2F2", "space_group": "C2/c", "property": "electric field gradients and quadrupole couplings", "method": {"name": "r²SCAN+U (U = 2.5 eV on Fe)", "program": "dft", "known_error": "In our tests on 74 crystals, none a known magnet or with a U, 83 quadrupole couplings lay typically 10% from the measured ones, but small ones can be far off, and in four salts with nearly degenerate d orbitals Fe's Mössbauer splittings were mostly 1.6 to 3 times too large."}, "notes": ["The gradients are for atoms at rest. Vzz is the tensor's principal value of largest size. A coupling is the size of eQVzz/h, for the isotope's tabulated quadrupole moment Q (Stone, IAEA, INDC(NDS)-0833, 2021).", "Spin–orbit coupling is left out, which can move the gradients at and beside Sb. In our tests it moved some heavy elements' by next to nothing, and Bi's in Bi₂Se₃ by over half.", "The gradients are those of the magnetic state, whose order, uneven filling of the orbitals or slight distortion can give a site a gradient or an asymmetry that the structure's symmetry forbids. Where it makes a site's atoms differ, the largest is given. An NQR line leaves out the hyperfine field of that order, which would split it.", "The remaining notes are on the crystal's structure and ground state.", "In our tests on oxides, the gap in r²SCAN with a U missed measured ones by 0.5 eV on average, and was about as often too wide as too narrow.", "r²SCAN+U can choose the wrong magnetic order, or give one to a crystal that really has none."], "structure": {"cell": {"a": 11.917, "b": 4.989, "c": 5.512, "beta": 103.85}, "sites": [["Fe", "4c", 0.25, 0.25, 0], ["Sb", "4e", 0, 0.1836, 0.25], ["O", "8f", 0.0979, 0.0886, 0.9705], ["F", "8f", 0.1975, 0.4507, 0.6809]], "relaxed_in": "r²SCAN+U (U = 2.5 eV on Fe)", "starting_structure": "a measured one from the Crystallography Open Database"}, "values": {"sites": {"Fe": {"Vzz_1e21_V_per_m2": -8.41, "asymmetry": 0.15}, "Sb": {"Vzz_1e21_V_per_m2": -36.6, "asymmetry": 0.31, "Vzz_axis": "along b", "isotope": "121Sb", "quadrupole_coupling_size_MHz": 480, "highest_NQR_line_MHz": 141}, "O": {"Vzz_1e21_V_per_m2": -7.78, "asymmetry": 0.7, "isotope": "17O", "quadrupole_coupling_size_MHz": 4.82, "highest_NQR_line_MHz": 1.34}, "F": {"Vzz_1e21_V_per_m2": 9.33, "asymmetry": 0.16}}}, "ground_state": {"method": "r²SCAN+U", "program": "dft", "energy_above_hull_meV_per_atom": 0, "magnetic_order": "antiferromagnetic"}, "notes_on_the_results": {"notes": ["By Löwdin's projections, Sb's p orbital along the axis of Vzz holds 0.83 electrons, and the two across it 0.50 each on average. These counts move charge from anions to cations, so they compare only between sites with like neighbours, and to about 0.03 electron. They can explain a change of tens of percent in a gradient, but no smaller one."]}, "run_times": {"this_property": ["r²SCAN+U single point with electric field gradients (24 atoms, 140 k-points, spin-polarised): 19 s on 16 vCPUs (AMD EPYC).", "r²SCAN+U single point (24 atoms, 140 k-points, spin-polarised): 25 s on 16 vCPUs (AMD EPYC).", "Together these used 12 vCPU-minutes."]}}